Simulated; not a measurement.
{"conductor": "MoSi2 (C11b)", "space_group": "I4/mmm (139)", "shape": "a free-standing (001) film with both faces ending in Si that, as cut, lies 1.29 Å above the next layer, of Mo", "atoms_in_the_bare_cut's_repeat": "Mo3Si6", "cover_on_the_upper_face": "F", "nominal_thickness_nm_at_r²SCAN's_lattice": 1.17, "series": ["The (001) films of MoSi2 (C11b) with both faces ending in Si that, as cut, lies 1.29 Å above the next layer, of Mo, with F on the upper face", "Covers on the 1.17 nm (001) film of MoSi2 (C11b) with both faces ending in Si that, as cut, lies 1.29 Å above the next layer, of Mo"], "about": "The ballistic conductance counts the channels that are open along the current, with the atoms at rest. It's the most that this perfect periodic structure could pass, with ideal contacts, and isn't a resistivity: a real line conducts far less once it's longer than a mean free path, and roughness can scatter its surface's states most.", "method": "Plane-wave PAW DFT in VASP, in r²SCAN, PBEsol and RPBE, at 450 eV, with the datasets F, Si and Mo_pv, about 13 Å of vacuum and no dipole correction. The structure is r²SCAN's, and in PBEsol and RPBE it's scaled evenly to that method's own bulk volume, without being relaxed again. The self-consistent run, which gives the work function, has a Gaussian smearing of 0.06 eV, and k-points that span 60 Å or more. In its fixed potential we took the bands and their slopes at 390 k-points in r²SCAN, on a mesh that is 2 times as fine near the Fermi level. Our own script then continued each level linearly across its cell of that mesh, found the chemical potential at 300 K, and averaged the number of open channels over the electrons' energies. The bulk's values are calculated likewise, along the same direction. The nominal thickness is that of a layer that holds the conductor's atoms at the bulk's mean volume for an atom. The adsorption energy is over the bare film and half of a molecule of F2, at 0 K and with no zero-point energy, so a negative one binds. 1 fΩ m² is 10⁻¹⁵ Ω m², and one quantum is 77.5 µS.", "structure_found_by": "It's a flat cut through the crystal. It keeps r²SCAN's bulk lattice along its plane, in the shortest repeat. PBEsol relaxed all its atoms, both as cut and from a shaken start with no symmetry. The shaken one ended no lower, to within 5 meV, so r²SCAN then relaxed the other. Longer repeats and other packings weren't searched, so it needn't be the lowest form, and a real film might reconstruct or break up. One F atom in each repeat was then set on the upper face at 6 places in turn, and the whole film was shaken and relaxed in PBEsol. Those ended up to 0.00 eV apart, and r²SCAN relaxed the lowest, in any symmetry that it nearly had and that cost it no energy. Other coverages, other orders and starts beneath the face weren't tried. The cover has one atom in each repeat of the bare film, or 9.7 per nm². It's perfectly ordered, so it changes the bands but scatters nothing. Its atoms lie 3.2 Å apart, in rows that are 3.2 Å apart and run at 0° to [010] and 45° to [110]. r²SCAN's relaxation has 0.1 eV of smearing, and k-points that span 40 Å or more. With those it also tried a start with parallel moments and one with mixed signs. No moment of 0.1 μB stayed that lowers the cell by 3 meV, so the final runs start with no spin.", "tests": "Our sums gave free electrons' exact conductance within 1% in one, two and three dimensions, but they can miscount at a node or a small gap, usually upwards, unless the mesh there is very fine. Several metals' bulk conductances are within about 1% of those that a second code, our DFT code, gave by another method, and CoSi's and CuAl2's within 3%. A finer mesh moved most tested bulks' by at most about 1%. In seven films, of Cu, Ru, Mo, NiAl, MoP, CoSi and NbAs, a cutoff of 600 eV, 5 Å more vacuum, denser k-points or a finer mesh for the bands moved r²SCAN's conductance by at most 1.1%, its excess energy by 0.4% and its work function by 0.03 eV (0.7%). ", "lab_check": "The conductance hasn't been checked against measurements. The work functions missed our check, on 24 clean faces of ten elements, in films of 1.5 nm or more, against Derry, Kern and Worth's recommended values (as arXiv:1902.07811 quotes them). On average r²SCAN's were 0.28 eV (5.9%) off, PBEsol's 0.20 eV (4.2%) and RPBE's 0.41 eV (8.7%), mostly too low, where our mark was 5%. Their changes between faces were 38 to 43% off, against a mark of 35%, though about 89% had the right sign.", "results": {"r²SCAN": {"ballistic_conductance_along": {"[010]": {"in_quanta_of_2e2_over_h_per_nm_of_width": 5.27, "per_area_of_the_cross_section_per_fOhm_m2": 0.348, "the_bulk's_per_fOhm_m2": 0.108, "over_the_bulk's": 3.21, "over_the_bare_film's": 1.55, "quanta_with_the_chemical_potential_shifted_by_eV": {"-0.2": 6.01, "-0.1": 5.41, "+0.1": 5.29, "+0.2": 5.38}, "conductivity_over_the_bulk's_if_all_states_had_one_lifetime": 2.45}, "[110]": {"in_quanta_of_2e2_over_h_per_nm_of_width": 5.18, "per_area_of_the_cross_section_per_fOhm_m2": 0.342, "the_bulk's_per_fOhm_m2": 0.113, "over_the_bulk's": 3.04, "over_the_bare_film's": 1.5, "quanta_with_the_chemical_potential_shifted_by_eV": {"-0.2": 5.72, "-0.1": 5.29, "+0.1": 5.23, "+0.2": 5.37}, "conductivity_over_the_bulk's_if_all_states_had_one_lifetime": 2.45}}, "density_of_states_at_the_chemical_potential_per_eV_and_atom_of_the_conductor": 0.241, "the_bulk's_density_of_states": 0.0679, "mean_of_the_two_faces'_work_functions_eV": 5.58, "adsorption_energy_eV_per_atom": -4.54}, "PBEsol": {"lengths_scaled_by": 0.9975, "ballistic_conductance_along": {"[010]": {"in_quanta_of_2e2_over_h_per_nm_of_width": 5.67, "per_area_of_the_cross_section_per_fOhm_m2": 0.375, "the_bulk's_per_fOhm_m2": 0.118, "over_the_bulk's": 3.19, "over_the_bare_film's": 1.48, "quanta_with_the_chemical_potential_shifted_by_eV": {"-0.2": 6.21, "-0.1": 5.51, "+0.1": 6.06, "+0.2": 6.18}, "conductivity_over_the_bulk's_if_all_states_had_one_lifetime": 2.26}, "[110]": {"in_quanta_of_2e2_over_h_per_nm_of_width": 5.64, "per_area_of_the_cross_section_per_fOhm_m2": 0.374, "the_bulk's_per_fOhm_m2": 0.122, "over_the_bulk's": 3.07, "over_the_bare_film's": 1.44, "quanta_with_the_chemical_potential_shifted_by_eV": {"-0.2": 5.84, "-0.1": 5.32, "+0.1": 6.23, "+0.2": 6.26}, "conductivity_over_the_bulk's_if_all_states_had_one_lifetime": 2.26}}, "density_of_states_at_the_chemical_potential_per_eV_and_atom_of_the_conductor": 0.317, "the_bulk's_density_of_states": 0.0801, "mean_of_the_two_faces'_work_functions_eV": 5.45, "adsorption_energy_eV_per_atom": -4.34}, "RPBE": {"lengths_scaled_by": 1.0085, "ballistic_conductance_along": {"[010]": {"in_quanta_of_2e2_over_h_per_nm_of_width": 5.43, "per_area_of_the_cross_section_per_fOhm_m2": 0.356, "the_bulk's_per_fOhm_m2": 0.112, "over_the_bulk's": 3.19, "over_the_bare_film's": 1.5, "quanta_with_the_chemical_potential_shifted_by_eV": {"-0.2": 6.06, "-0.1": 5.38, "+0.1": 5.86, "+0.2": 6.03}, "conductivity_over_the_bulk's_if_all_states_had_one_lifetime": 2.31}, "[110]": {"in_quanta_of_2e2_over_h_per_nm_of_width": 5.35, "per_area_of_the_cross_section_per_fOhm_m2": 0.35, "the_bulk's_per_fOhm_m2": 0.116, "over_the_bulk's": 3.02, "over_the_bare_film's": 1.42, "quanta_with_the_chemical_potential_shifted_by_eV": {"-0.2": 5.69, "-0.1": 5.22, "+0.1": 5.97, "+0.2": 6.12}, "conductivity_over_the_bulk's_if_all_states_had_one_lifetime": 2.31}}, "density_of_states_at_the_chemical_potential_per_eV_and_atom_of_the_conductor": 0.305, "the_bulk's_density_of_states": 0.0802, "mean_of_the_two_faces'_work_functions_eV": 5.39, "adsorption_energy_eV_per_atom": -4.1}}, "agreement_on_the_conductance_per_area": {"[010]": {"range_across_methods_as_percent_of_their_mean": 8, "it_is": "above the bulk's in every method"}, "[110]": {"range_across_methods_as_percent_of_their_mean": 9, "it_is": "above the bulk's in every method"}}, "inside_the_film": {"about": "In r²SCAN. The shares of the conductance along [010] weigh each state by its projections on the atoms' spheres, which favour d orbitals.", "layers": 9, "spacings_of_the_top_layers_in_the_bulk_and_here_A": [[1.288, 1.295], [1.288, 1.269], [1.334, 1.316]], "the_cover": {"atoms_per_nm2": 9.7, "height_over_the_conductor's_highest_atom_A": 1.6, "bonds_within_1.25_times_its_shortest_A": {"Si": [1.6]}, "percent_of_the_conductance": 1.9}, "percent_of_the_conductance_by_layer_from_the_top": [["Si", 2.1], ["Mo", 41.6], ["Si", 0.9], ["Si", 1.7], ["Mo", 16.1], ["Si", 0.9], ["Si", 0.7], ["Mo", 25.7], ["Si", 8.3]]}, "structure_in_r²SCAN": {"repeat_A": [[3.2033, 0.0, 0.0], [0.0, 3.2033, 0.0]], "currents'_directions": {"[010]": [1.0, 0.0, 0.0], "[110]": [0.707, -0.707, 0.0]}, "atoms_A": [["Si", 0.036, 0.164, 7.442], ["Mo", 1.637, 1.766, 8.665], ["Si", 0.036, 0.164, 9.938], ["Si", 1.637, 1.766, 11.241], ["Mo", 0.036, 0.164, 12.546], ["Si", 1.637, 1.766, 13.84], ["Si", 0.036, 0.164, 15.157], ["Mo", 1.637, 1.766, 16.425], ["Si", 0.036, 0.164, 17.721], ["F", 0.036, 0.164, 19.32]]}, "run_times": ["r²SCAN relaxation of a bulk crystal, in VASP, 2 runs (3 atoms): 66 to 120 s each on 16 vCPUs (AMD EPYC).", "r²SCAN bands of a bulk crystal, in VASP (3 atoms): 1,870 s on 32 vCPUs (AMD EPYC).", "PBEsol relaxation of a bulk crystal, in VASP, 2 runs (3 atoms): 22 to 82 s each on 16 vCPUs (AMD EPYC).", "PBEsol bands of a bulk crystal, in VASP (3 atoms): 636 s on 32 vCPUs (AMD EPYC).", "RPBE relaxation of a bulk crystal, in VASP, 2 runs (3 atoms): 21 to 88 s each on 16 vCPUs (AMD EPYC).", "RPBE bands of a bulk crystal, in VASP (3 atoms): 575 s on 32 vCPUs (AMD EPYC).", "PBEsol relaxation of a film, in VASP, 9 runs (9 to 10 atoms): 37 to 858 s each on 16 vCPUs (AMD EPYC, Intel Xeon).", "r²SCAN relaxation of a film, in VASP, 2 runs (9 to 10 atoms): 109 to 499 s each on 16 vCPUs (AMD EPYC).", "r²SCAN single point of a film, in VASP, 5 runs (9 to 10 atoms): 169 to 620 s each on 16 vCPUs (AMD EPYC, Intel Xeon).", "r²SCAN bands of a film, in VASP, 2 runs (9 to 10 atoms): 1,772 to 1,847 s each on 16 vCPUs (AMD EPYC).", "r²SCAN single point of a bulk crystal, in VASP (3 atoms): 104 s on 16 vCPUs (Intel Xeon).", "PBEsol bands of a film, in VASP, 2 runs (9 to 10 atoms): 556 to 786 s each on 16 vCPUs (AMD EPYC).", "PBEsol single point of a bulk crystal, in VASP (3 atoms): 59 s on 16 vCPUs (Intel Xeon).", "RPBE bands of a film, in VASP, 2 runs (9 to 10 atoms): 746 to 960 s each on 16 vCPUs (AMD EPYC).", "RPBE single point of a bulk crystal, in VASP (3 atoms): 60 s on 16 vCPUs (Intel Xeon).", "PBEsol relaxation of a film, in VASP, which ended unfinished, 3 runs (10 atoms): 1,271 to 1,409 s each on 16 vCPUs (AMD EPYC).", "r²SCAN relaxation of a molecule, in VASP, 2 runs (2 atoms): 22 to 31 s each on 16 vCPUs (AMD EPYC).", "r²SCAN single point of a molecule, in VASP (2 atoms): 42 s on 16 vCPUs (AMD EPYC).", "PBEsol single point of a film, in VASP (9 atoms): 79 s on 16 vCPUs (AMD EPYC).", "PBEsol relaxation of a molecule, in VASP, 2 runs (2 atoms): 6 to 47 s each on 16 vCPUs (AMD EPYC).", "PBEsol single point of a molecule, in VASP (2 atoms): 12 s on 16 vCPUs (AMD EPYC).", "RPBE single point of a film, in VASP (9 atoms): 69 s on 16 vCPUs (AMD EPYC).", "RPBE relaxation of a molecule, in VASP, 2 runs (2 atoms): 8 to 17 s each on 16 vCPUs (AMD EPYC).", "RPBE single point of a molecule, in VASP (2 atoms): 12 s on 16 vCPUs (AMD EPYC)."]}